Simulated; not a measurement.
{"formula": "SeS", "space_group": "C2", "property": "phonon spectrum", "method": {"name": "harmonic phonons by finite displacements in r²SCAN+rVV10", "program": "Our DFT code for the forces and phonopy 4.13 for the interpolation, with our own scripts for the force constants and sums", "known_error": "In our tests of r²SCAN, 11 of 136 crystals with a measured structure had an imaginary mode, and in 7 crystals whose lowest mode was at 20i to 73i cm⁻¹, VASP's lay within 9 cm⁻¹ of it."}, "notes": ["The force constants are from frozen waves at 9 distinct wavevectors, on a superlattice that is at least 10 Å across.", "The LO–TO splitting is from Born charges and ε∞ found by perturbation theory in our DFT code with r²SCAN.", "The optical frequencies at Γ are without the shift of the longitudinal modes.", "The zone's boundary is listed only where a wave doubles the cell.", "The dispersion's lines are in the reciprocal axes of the conventional cell, and run from Γ up to the wave that doubles the primitive cell. A point with * is interpolated, which is least sure for the lowest branches, and can make a real mode imaginary. At ζ = 0 the longitudinal modes have their shift for that direction.", "A negative frequency is an imaginary one.", "Wavevectors q are in the reciprocal axes of the conventional cell.", "The remaining notes are on the crystal's structure and ground state.", "The gap in r²SCAN+rVV10 is typically 20 to 30% too narrow, by our tests."], "caution": "Some of these results are doubtful; see the notes after them.", "values": {"has_imaginary_modes": true, "most_imaginary_frequency_cm-1": -34, "most_imaginary_at": "q = (1, 0, 0)", "highest_frequency_cm-1": 421, "optical_frequencies_at_gamma_cm-1": [66, 84, 148, 165, 207, 216, 362, 381, 419], "highest_longitudinal_frequency_at_gamma_cm-1": 421, "frequencies_at_zone_boundary_cm-1": {"q = (1, 0, 0)": [-34, 37, 53, 69, 84, 156, 156, 202, 208, 364, 391, 412], "q = (0, 0, 1/2)": [14, 25, 58, 67, 88, 112, 196, 199, 231, 364, 392, 419], "q = (1, 0, 1/2)": [26, 35, 47, 47, 82, 108, 206, 207, 234, 364, 387, 416], "q = (1/2, 1/2, 0)": [31, 38, 62, 66, 85, 153, 156, 208, 218, 364, 387, 416], "q = (1/2, 1/2, 1/2)": [34, 48, 58, 70, 88, 112, 198, 205, 233, 365, 390, 417]}, "dispersion_cm-1": {"(ζ, 0, 0)": {"ζ = 0": [0, 0, 0, 66, 84, 148, 168, 207, 216, 362, 381, 421], "ζ = 1/4*": [6, 15, 24, 60, 84, 150, 166, 207, 215, 362, 382, 420], "ζ = 1/2*": [16, 32, 35, 52, 84, 152, 163, 207, 211, 363, 385, 417], "ζ = 3/4*": [-23, 34, 47, 62, 84, 154, 159, 204, 209, 364, 389, 414], "ζ = 1": [-34, 37, 53, 69, 84, 156, 156, 202, 208, 364, 391, 412]}, "(0, ζ, 0)": {"ζ = 0": [0, 0, 0, 66, 84, 149, 165, 207, 216, 362, 381, 419], "ζ = 1/4*": [3, 19, 44, 70, 82, 150, 163, 207, 217, 363, 383, 418], "ζ = 1/2*": [28, 30, 63, 70, 81, 153, 158, 208, 217, 364, 387, 416], "ζ = 3/4*": [10, 46, 53, 67, 82, 155, 156, 208, 208, 364, 390, 413], "ζ = 1": [-34, 37, 53, 69, 84, 156, 156, 202, 208, 364, 391, 412]}, "(0, 0, ζ)": {"ζ = 0": [0, 0, 0, 66, 84, 148, 165, 207, 216, 362, 381, 419], "ζ = 1/24*": [-4, 7, 9, 66, 85, 147, 166, 206, 217, 362, 381, 419], "ζ = 1/8*": [6, 18, 22, 61, 87, 142, 171, 204, 221, 362, 382, 419], "ζ = 1/4*": [13, 30, 36, 60, 89, 129, 180, 202, 227, 364, 386, 419], "ζ = 3/8*": [15, 27, 50, 67, 87, 118, 190, 201, 230, 364, 390, 419], "ζ = 1/2": [14, 25, 58, 67, 88, 112, 196, 199, 231, 364, 392, 419]}}, "density_of_states": {"bin_width_cm-1": 25, "percent_of_modes": [4, 15, 14, 8, 4, 4, 3, 5, 12, 5, 0, 0, 0, 0, 8, 8, 8], "percent_imaginary": 0.5}, "mean_frequency_cm-1": null, "zero_point_energy_meV_per_atom": null, "vibrational_entropy_J_per_K_mol_atoms": null, "isochoric_heat_capacity_J_per_K_mol_atoms": null}, "structure": {"cell": {"a": 8.059, "b": 5.379, "c": 5.013, "beta": 89.93}, "sites": [["Se", "4c", 0.1086, 0, 0.1683], ["S", "4c", 0.0966, 0.3586, 0.3541]], "relaxed_in": "r²SCAN+rVV10", "starting_structure": "a calculated one from the Alexandria database"}, "ground_state": {"method": "r²SCAN+rVV10", "program": "our DFT code", "energy_above_hull_meV_per_atom": 56, "magnetic_order": "none"}, "notes_on_the_results": {"notes": ["There are imaginary modes at 3 of the 9 wavevectors that were calculated. The lowest calculated mode is 34i cm⁻¹ at the zone-boundary point q = (1, 0, 0). It has 73% of its kinetic energy on Se and 27% on S. So the crystal would distort at 0 K, unless zero-point motion prevents it. Heat can make such a structure stable, which harmonic phonons can't show.", "The sums over the modes don't count as values, since they need every mode to be real. With every imaginary mode, which is 0.5% of all, taken as a real one of the same size, the sums over the zone give a mean frequency of 181 cm⁻¹, a zero-point energy of 33.7 meV per atom, and at 298 K an entropy of 38.7 and a heat capacity of 22.8 J/(K·mol of atoms). The lowest gap in the spectrum runs from 90 to 108 cm⁻¹.", "The remaining notes are on the crystal's structure and ground state.", "The crystal's relaxation moved far from the starting structure.", "Another structure of this formula, one built by analogy with a form of TeSe, in space group P1, lies 13 meV per atom below the crystal."]}, "run_times": {"this_property": ["Our DFT code, r²SCAN+rVV10 single point, 25 runs: from 14 s (4 atoms, 256 k-points) to 30 s (8 atoms, 128 k-points) on 4 vCPUs (AMD EPYC), summing to 9.2 min.", "Our DFT code, r²SCAN+rVV10 single point, 54 runs: from 6 s (8 atoms, 128 k-points) to 19 s (16 atoms, 64 k-points) on 16 vCPUs, summing to 12 min.", "Our DFT code, r²SCAN DFPT permittivity and Born charges with their ground state (4 atoms, 144 k-points, further k-points of its own for the field's response): 14 s on 16 vCPUs (AMD EPYC).", "phonopy, phonon spectrum and thermal properties from given force constants (4 atoms): 2 s on 4 vCPUs (AMD EPYC).", "phonopy, phonon density of states from given force constants (4 atoms): 2 s on 4 vCPUs (AMD EPYC).", "phonopy, phonon dispersion from given force constants (4 atoms): 2 s on 4 vCPUs (AMD EPYC).", "Together these used 3.8 vCPU-hours."]}}